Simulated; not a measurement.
{"formula": "ScMg4Hf", "space_group": "P4/mmm", "property": "magnetic moments under pressure", "method": {"name": "r²SCAN, from cells of slightly less and more volume with the shape and atoms relaxed, at 0 K", "program": "dft", "known_error": "In our tests of r²SCAN on three strongly magnetic metals, the net moment's fall with pressure was within 12% of the measured one in two of them, but three times too small in YFe₂, and in 29 crystals whose d ln m/d ln V was 1 or more, another meta-GGA found no magnetic order in half, and typically differed by a factor of two in the rest."}, "notes": ["The values leave out spin–orbit coupling."], "caution": "The crystal's structure or ground state is in some doubt; see the notes after the results.", "structure": {"cell": {"a": 3.168, "c": 13.345}, "sites": [["Sc", "1a", 0, 0, 0], ["Mg", "2g", 0, 0, 0.3359], ["Mg", "2h", 0.5, 0.5, 0.1702], ["Hf", "1d", 0.5, 0.5, 0.5]], "relaxed_in": "r²SCAN", "starting_structure": "a calculated one from the Alexandria database"}, "values": {"log_moment_slope_with_log_volume": 0.87, "hydrostatic_bulk_modulus_GPa": 52.6}, "ground_state": {"method": "r²SCAN", "program": "dft", "energy_above_hull_meV_per_atom": 50, "magnetic_order": "antiferromagnetic", "kind_of_order_is_decided_in_this_method": false}, "notes_on_the_results": {"notes": ["With 2% less and more volume (steps of 0.02 in ln V), and the shape and atoms relaxed, in the same magnetic order, the pressure changes by +1.09 and −1.01 GPa, which is a bulk modulus of 52.6 GPa. Each 1% of volume changes a by 0.30% and c by 0.41%.", "The integral of the spin density's size, which is 0.10 μB per atom, changes by −1.76% when squeezed and by +1.70% when stretched, so d ln m/d ln V is 0.87.", "The remaining notes are on the crystal's structure and ground state.", "The magnetic order is undecided, since the lowest states are too close to rank with confidence. DFT often gives a metal weak moments that the real one lacks, so this one's may not be real.", "In its magnetic order, a distortion shifts atoms by up to 0.02 Å, which is averaged out in the structure that is given."]}, "run_times": {"this_property": ["r²SCAN relaxation in a fixed cell, 6 runs (24 atoms, 180 k-points, spin-polarised): from 61 s (2 steps) to 4.7 min (3 steps) on 16 vCPUs, summing to 15 min."]}}